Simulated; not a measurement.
{"material": "amorphous Mg₀.₆Ga₀.₄O₁.₂ on monolayer WSe₂", "family": "amorphous insulators on monolayer channels", "design": {"channel": "WSe2", "host": "Mg", "guest": "Ga", "share": 0.4, "nitrogen": 0}, "what": "one periodic stack of amorphous Mg₀.₆Ga₀.₄O₁.₂ and monolayer WSe₂, with two interfaces", "formula": "Ga28Mg42W12H8O88Se24", "method": "A stack is periodic, with one perfect trigonal prismatic sheet of 12 formula units between the two faces of a film of the insulator. The film was melted and quenched alone by the learned potential PET-MAD, with every mass set to 25 u, and four hydrogens on each face, which extra anions balance (two H₂O in an oxide). Restraints kept it within 21 Å, the anions apart, and each hydrogen on an anion near its face. That potential, with D3's dispersion, laid the sheet on the film and set the stack's height. Then r²SCAN+rVV10 relaxed its atoms for up to about eight steps at Γ, and r²SCAN at one other k-point lined up the sheet and the film's middle by the potentials at their atoms. The insulator's edges are medians over 6 cells of the glass alone, which PET-MAD quenched and r²SCAN relaxed. They are from PBE0 with 1/ε∞ of exact exchange, in one snapshot of PET-MAD's zero-point and 300 K vibrations. The sheet is cut from the 2H crystal, as r²SCAN+rVV10 relaxes that. Its edges are the free sheet's in HSE06, each moved as spin–orbit coupling moves r²SCAN's. The code is our DFT code, but for the crystal, the spin–orbit shifts and the glass's ε∞, which are VASP's.", "check_against_measurements": {"summary": "This method failed its check, against 20 barriers for holes by photoemission on MoS₂ and WS₂ of one or more layers. A change of insulator was 1.31 eV off (root mean square), where 0.5 was allowed and predicting no change gives 1.28. The values were 1.0 eV off, and the worst, one each of TiO₂ and ZnO, 2.5 eV. Three changes of channel on silica were 0.95 eV off, against 0.57. Six conduction edges by internal photoemission were from 0.4 eV too low to 1.4 eV too high. These figures are from before hydrogen was tethered to the anions in the melt. The channel's gap, which the barrier for electrons subtracts, is unchecked, as are the density, the permittivity and the bonds.", "properties": {}}, "caveats": ["The barriers rest on the dipoles of the film's faces, which the potential and the assumed amount of hydrogen set, and the standard errors leave that out. The potential feels no long-range field, and nothing keeps a film unpolarised. So a stack's barriers are for the film's middle, between faces whose own can differ by 2 eV. An insulator that is grown on a sheet may meet it quite differently, and its screening of the sheet's gap isn't included.", "A stack has a gap if r²SCAN gives it over 0.3 eV at its one k-point. The others are averaged in, and the mean is unsound if they are the majority.", "By our own rule, a cell is partly crystallised if its cations' strongest Bragg peak is over half a perfect crystal's. Glassy ones have 0.15 to 0.4 of it, and some lie between.", "The hybrid's gaps of these glasses can miss those of real films by about 2 eV either way. Silica's is 9.9 eV against a measured 8.9 (Afanas'ev and Stesmans, 2000).", "The quick quench leaves defects in some films, such as molecules of water, or silicon with under four anions."], "this_stack": {"electron_barrier_ev": 1.287, "hole_barrier_ev": 2.265, "r2scan_gap_at_one_k_point_ev": 2.028}, "mean_of_all_stacks": {"electron_barrier_ev": 1.12, "hole_barrier_ev": 2.432, "percent_with_a_gap": 100.0}, "partly_crystallised": false, "strongest_bragg_peak_of_the_cations": 0.191, "closest_pair_across_without_hydrogen": {"atoms": "Se–O", "angstrom": 3.11}, "hydrogens_on_no_anion": 0, "oxygens_with_two_or_more_hydrogens": 0, "quench_ps": 15.3, "structure_from_learned_potential": {"lattice_angstrom": [[11.424, 0.0, 0.0], [-5.712, 9.894, 0.0], [0.0, 0.0, 26.257]], "sites_fractional": [["W", 0.2004, 0.6796, 0.0537], ["Se", 0.8669, 0.3469, 0.9888], ["Se", 0.8672, 0.3476, 0.1131], ["W", 0.3667, 0.0132, 0.0531], ["Se", 0.036, 0.6808, 0.9904], ["Se", 0.0317, 0.6789, 0.1164], ["W", 0.1993, 0.18, 0.053], ["Se", 0.8662, 0.8459, 0.9896], ["Se", 0.8657, 0.8465, 0.1164], ["W", 0.367, 0.5125, 0.0533], ["Se", 0.0331, 0.1785, 0.989], ["Se", 0.0326, 0.1795, 0.1162], ["W", 0.5327, 0.8459, 0.0528], ["Se", 0.2022, 0.5139, 0.9906], ["Se", 0.1989, 0.5112, 0.1166], ["W", 0.5316, 0.3456, 0.0527], ["Se", 0.1993, 0.0125, 0.9904], ["Se", 0.1994, 0.0131, 0.1164], ["W", 0.6991, 0.68, 0.053], ["Se", 0.3655, 0.3461, 0.9893], ["Se", 0.3661, 0.3457, 0.1166], ["W", 0.8669, 0.013, 0.0525], ["Se", 0.5325, 0.6792, 0.9897], ["Se", 0.5329, 0.6799, 0.1165], ["W", 0.6983, 0.179, 0.0516], ["Se", 0.3658, 0.8458, 0.9898], ["Se", 0.3666, 0.8467, 0.1164], ["W", 0.8663, 0.5147, 0.0522], ["Se", 0.5314, 0.179, 0.9889], ["Se", 0.5339, 0.1801, 0.1159], ["W", 0.0322, 0.846, 0.0533], ["Se", 0.698, 0.513, 0.9896], ["Se", 0.6992, 0.5127, 0.1159], ["W", 0.0344, 0.3453, 0.0522], ["Se", 0.6994, 0.0118, 0.9888], ["Se", 0.7008, 0.0144, 0.1152], ["O", 0.8462, 0.1562, 0.6344], ["Ga", 0.8289, 0.7324, 0.8359], ["O", 0.3902, 0.9501, 0.5069], ["O", 0.367, 0.4279, 0.627], ["Mg", 0.2356, 0.5666, 0.5921], ["O", 0.5206, 0.6994, 0.2538], ["O", 0.1233, 0.3821, 0.7901], ["Ga", 0.8006, 0.5333, 0.649], ["O", 0.2076, 0.7357, 0.8087], ["Ga", 0.2172, 0.9427, 0.3243], ["O", 0.795, 0.9605, 0.2599], ["Mg", 0.0881, 0.549, 0.477], ["O", 0.9017, 0.117, 0.502], ["Mg", 0.342, 0.868, 0.6371], ["O", 0.7906, 0.9016, 0.5806], ["Ga", 0.2209, 0.2407, 0.3125], ["O", 0.8932, 0.4351, 0.8114], ["Ga", 0.7042, 0.0311, 0.3672], ["Mg", 0.4117, 0.6907, 0.6901], ["O", 0.1013, 0.374, 0.4697], ["Mg", 0.5685, 0.4147, 0.8157], ["O", 0.419, 0.5894, 0.4414], ["O", 0.0221, 0.9874, 0.6689], ["Ga", 0.65, 0.6713, 0.6982], ["Mg", 0.4271, 0.7066, 0.3838], ["Mg", 0.0604, 0.8486, 0.6431], ["O", 0.2121, 0.2897, 0.7035], ["Mg", 0.0617, 0.0487, 0.8392], ["O", 0.365, 0.2955, 0.8039], ["Mg", 0.2477, 0.1236, 0.4216], ["O", 0.6663, 0.1369, 0.7327], ["Mg", 0.3988, 0.7837, 0.4926], ["O", 0.4837, 0.5732, 0.7306], ["Mg", 0.8912, 0.9095, 0.4206], ["O", 0.5487, 0.9563, 0.2287], ["O", 0.539, 0.3432, 0.5612], ["O", 0.5806, 0.8595, 0.3394], ["O", 0.1058, 0.7582, 0.3282], ["Mg", 0.981, 0.3194, 0.8423], ["O", 0.0837, 0.5751, 0.6263], ["Ga", 0.3817, 0.1436, 0.8239], ["O", 0.8583, 0.0204, 0.3738], ["O", 0.7862, 0.3914, 0.453], ["Mg", 0.7527, 0.9768, 0.8148], ["Ga", 0.2192, 0.3076, 0.5883], ["Mg", 0.4186, 0.9915, 0.43], ["Ga", 0.2837, 0.4779, 0.4862], ["Ga", 0.7568, 0.9478, 0.5159], ["O", 0.2241, 0.0374, 0.8633], ["O", 0.2222, 0.5803, 0.7177], ["O", 0.9106, 0.6851, 0.6077], ["Ga", 0.6522, 0.2168, 0.4547], ["O", 0.1014, 0.1295, 0.5779], ["O", 0.8088, 0.7559, 0.7311], ["Mg", 0.9866, 0.1991, 0.4299], ["O", 0.6621, 0.4336, 0.2576], ["Mg", 0.2154, 0.572, 0.8133], ["Mg", 0.9384, 0.3677, 0.6268], ["Ga", 0.5174, 0.4838, 0.5875], ["O", 0.3548, 0.5365, 0.8386], ["O", 0.3437, 0.7933, 0.4212], ["O", 0.7965, 0.7489, 0.3144], ["Mg", 0.9493, 0.0088, 0.307], ["O", 0.8006, 0.4967, 0.3448], ["O", 0.1451, 0.0467, 0.304], ["O", 0.3211, 0.3743, 0.2676], ["O", 0.6728, 0.4129, 0.7575], ["O", 0.5799, 0.9001, 0.5335], ["O", 0.7875, 0.608, 0.5115], ["O", 0.4901, 0.0519, 0.6142], ["O", 0.9031, 0.6772, 0.8902], ["O", 0.259, 0.9738, 0.3929], ["O", 0.9536, 0.7055, 0.7969], ["Ga", 0.0452, 0.6565, 0.5707], ["Mg", 0.3924, 0.8613, 0.7835], ["O", 0.3864, 0.7257, 0.6186], ["Mg", 0.9322, 0.0507, 0.6186], ["O", 0.5635, 0.8461, 0.7931], ["O", 0.0577, 0.5742, 0.4033], ["O", 0.091, 0.0032, 0.7672], ["Mg", 0.6219, 0.932, 0.7221], ["O", 0.0975, 0.728, 0.4948], ["O", 0.7478, 0.1567, 0.3123], ["O", 0.7865, 0.1572, 0.8405], ["Mg", 0.4711, 0.08, 0.7136], ["Ga", 0.9451, 0.2787, 0.3221], ["Mg", 0.2056, 0.1182, 0.7073], ["O", 0.4324, 0.8815, 0.7081], ["Ga", 0.3995, 0.5448, 0.2898], ["O", 0.5941, 0.6473, 0.5581], ["O", 0.8687, 0.9086, 0.8386], ["O", 0.7796, 0.2423, 0.2232], ["O", 0.5191, 0.5635, 0.3426], ["Mg", 0.4371, 0.4461, 0.4006], ["O", 0.0992, 0.3694, 0.5881], ["O", 0.6159, 0.7999, 0.672], ["O", 0.4115, 0.2044, 0.6831], ["O", 0.9592, 0.4781, 0.5387], ["Mg", 0.7933, 0.3821, 0.2778], ["O", 0.0001, 0.886, 0.5233], ["Ga", 0.435, 0.2837, 0.4988], ["Mg", 0.4371, 0.8161, 0.2829], ["Ga", 0.075, 0.0724, 0.5105], ["Mg", 0.5209, 0.6521, 0.8034], ["O", 0.328, 0.377, 0.5287], ["Mg", 0.1264, 0.5957, 0.3291], ["O", 0.0966, 0.2241, 0.8626], ["O", 0.6189, 0.0631, 0.4189], ["O", 0.3606, 0.9436, 0.2899], ["Ga", 0.249, 0.352, 0.8296], ["Mg", 0.5816, 0.7962, 0.5974], ["Ga", 0.1352, 0.3868, 0.7213], ["O", 0.2884, 0.277, 0.3773], ["Mg", 0.8097, 0.7477, 0.563], ["Mg", 0.5511, 0.2452, 0.6235], ["O", 0.2617, 0.1172, 0.5006], ["O", 0.967, 0.3509, 0.7022], ["O", 0.0608, 0.0775, 0.4401], ["Ga", 0.5404, 0.0395, 0.5489], ["Ga", 0.1059, 0.6368, 0.6927], ["Mg", 0.1565, 0.7751, 0.4106], ["O", 0.9585, 0.7798, 0.4133], ["Ga", 0.726, 0.0725, 0.2493], ["O", 0.9203, 0.5694, 0.702], ["O", 0.0876, 0.503, 0.8774], ["O", 0.6374, 0.5355, 0.6519], ["O", 0.0446, 0.2065, 0.3037], ["Mg", 0.2159, 0.9285, 0.5265], ["O", 0.6516, 0.6074, 0.8311], ["O", 0.6793, 0.202, 0.5245], ["Mg", 0.7065, 0.2664, 0.7952], ["O", 0.5273, 0.4361, 0.4599], ["O", 0.1816, 0.8358, 0.5918], ["Ga", 0.673, 0.7968, 0.2934], ["O", 0.9061, 0.2878, 0.3894], ["O", 0.4785, 0.1856, 0.4489], ["Ga", 0.8292, 0.1753, 0.7021], ["O", 0.5579, 0.2425, 0.8417], ["Mg", 0.7589, 0.417, 0.532], ["Ga", 0.9282, 0.9372, 0.7313], ["Ga", 0.9397, 0.7331, 0.48], ["O", 0.1624, 0.8184, 0.6974], ["Mg", 0.9717, 0.3029, 0.5287], ["O", 0.2607, 0.6096, 0.5193], ["O", 0.9807, 0.4396, 0.2962], ["Mg", 0.0166, 0.6184, 0.8499], ["Mg", 0.6186, 0.6219, 0.4832], ["Mg", 0.9201, 0.6985, 0.3463], ["Mg", 0.1464, 0.8558, 0.773], ["Ga", 0.8807, 0.4386, 0.3937], ["O", 0.3124, 0.636, 0.3188], ["Mg", 0.4146, 0.385, 0.698], ["O", 0.7425, 0.8204, 0.469], ["O", 0.8302, 0.0303, 0.7412], ["O", 0.3559, 0.0156, 0.7762], ["Mg", 0.664, 0.5398, 0.3155], ["O", 0.7584, 0.3748, 0.6185], ["Ga", 0.8494, 0.5344, 0.7663], ["H", 0.553, 0.9072, 0.1995], ["H", 0.8104, 0.2651, 0.1884], ["H", 0.4027, 0.0099, 0.2634], ["H", 0.6043, 0.4084, 0.2285], ["H", 0.7402, 0.1507, 0.872], ["H", 0.841, 0.6316, 0.9177], ["H", 0.1424, 0.5165, 0.9071], ["H", 0.2385, 0.037, 0.8996]]}, "structure_after_r2scan": {"lattice_angstrom": [[11.424, 0.0, 0.0], [-5.712, 9.894, 0.0], [0.0, 0.0, 26.257]], "sites_fractional": [["W", 0.2429, 0.6727, 0.0519], ["Se", 0.9107, 0.3399, 0.9882], ["Se", 0.9133, 0.3422, 0.1135], ["W", 0.4118, 0.0074, 0.0524], ["Se", 0.078, 0.6754, 0.9884], ["Se", 0.0769, 0.673, 0.116], ["W", 0.2433, 0.1746, 0.0529], ["Se", 0.911, 0.8427, 0.9894], ["Se", 0.9105, 0.8407, 0.1168], ["W", 0.4123, 0.5079, 0.0523], ["Se", 0.0772, 0.1722, 0.9883], ["Se", 0.0779, 0.175, 0.1168], ["W", 0.5771, 0.8393, 0.0524], ["Se", 0.2458, 0.5069, 0.9885], ["Se", 0.2444, 0.5067, 0.1157], ["W", 0.5757, 0.3383, 0.0524], ["Se", 0.2438, 0.0071, 0.99], ["Se", 0.2444, 0.0073, 0.1162], ["W", 0.7437, 0.6749, 0.0527], ["Se", 0.4098, 0.3398, 0.9886], ["Se", 0.4109, 0.341, 0.1164], ["W", 0.9118, 0.0084, 0.0531], ["Se", 0.5782, 0.6743, 0.9883], ["Se", 0.5775, 0.6738, 0.1166], ["W", 0.7425, 0.1736, 0.052], ["Se", 0.4108, 0.8401, 0.9886], ["Se", 0.4088, 0.8385, 0.1153], ["W", 0.9116, 0.5087, 0.0516], ["Se", 0.5765, 0.1731, 0.9881], ["Se", 0.5768, 0.1732, 0.1163], ["W", 0.0763, 0.8397, 0.0528], ["Se", 0.7414, 0.5057, 0.9896], ["Se", 0.744, 0.5066, 0.1157], ["W", 0.0791, 0.3394, 0.0515], ["Se", 0.7444, 0.0068, 0.989], ["Se", 0.7436, 0.008, 0.1159], ["O", 0.8352, 0.1565, 0.6362], ["Ga", 0.823, 0.736, 0.8368], ["O", 0.3812, 0.9539, 0.5065], ["O", 0.3557, 0.428, 0.6258], ["Mg", 0.2264, 0.5666, 0.5921], ["O", 0.5092, 0.7007, 0.2521], ["O", 0.1121, 0.3781, 0.7908], ["Ga", 0.7897, 0.5333, 0.6506], ["O", 0.2004, 0.74, 0.8093], ["Ga", 0.2063, 0.9433, 0.3233], ["O", 0.7856, 0.9606, 0.2585], ["Mg", 0.0773, 0.5528, 0.4765], ["O", 0.8894, 0.1185, 0.5022], ["Mg", 0.3346, 0.8699, 0.6372], ["O", 0.7809, 0.9031, 0.5809], ["Ga", 0.2095, 0.2413, 0.3114], ["O", 0.8885, 0.4394, 0.8134], ["Ga", 0.6926, 0.0327, 0.3656], ["Mg", 0.4019, 0.6928, 0.6915], ["O", 0.086, 0.3761, 0.4694], ["Mg", 0.5599, 0.4167, 0.8186], ["O", 0.3987, 0.584, 0.4382], ["O", 0.0115, 0.9881, 0.6697], ["Ga", 0.6405, 0.6733, 0.6996], ["Mg", 0.414, 0.7077, 0.3829], ["Mg", 0.0517, 0.8513, 0.6433], ["O", 0.2046, 0.2926, 0.7037], ["Mg", 0.0534, 0.0533, 0.8407], ["O", 0.3565, 0.2978, 0.8072], ["Mg", 0.2326, 0.1232, 0.4207], ["O", 0.6581, 0.1399, 0.7346], ["Mg", 0.3875, 0.7866, 0.4925], ["O", 0.4737, 0.5747, 0.7318], ["Mg", 0.8762, 0.9101, 0.42], ["O", 0.542, 0.957, 0.2272], ["O", 0.5287, 0.3445, 0.5609], ["O", 0.5701, 0.8609, 0.3378], ["O", 0.0944, 0.7593, 0.3272], ["Mg", 0.974, 0.3237, 0.8447], ["O", 0.0751, 0.5742, 0.6282], ["Ga", 0.3723, 0.1456, 0.8255], ["O", 0.8462, 0.0206, 0.3718], ["O", 0.7791, 0.3936, 0.4532], ["Mg", 0.7445, 0.9793, 0.8164], ["Ga", 0.2077, 0.3074, 0.5867], ["Mg", 0.409, 0.9953, 0.4295], ["Ga", 0.2696, 0.4779, 0.4849], ["Ga", 0.7456, 0.9493, 0.5165], ["O", 0.2129, 0.0368, 0.864], ["O", 0.212, 0.5824, 0.7213], ["O", 0.8994, 0.6854, 0.6094], ["Ga", 0.6431, 0.2194, 0.4546], ["O", 0.0905, 0.1285, 0.578], ["O", 0.796, 0.7584, 0.7347], ["Mg", 0.9746, 0.2012, 0.4303], ["O", 0.6402, 0.419, 0.2588], ["Mg", 0.206, 0.5734, 0.8085], ["Mg", 0.9283, 0.3667, 0.6285], ["Ga", 0.5096, 0.4853, 0.5883], ["O", 0.3443, 0.5403, 0.8388], ["O", 0.3356, 0.7974, 0.4207], ["O", 0.783, 0.7441, 0.3114], ["Mg", 0.9397, 0.0104, 0.3055], ["O", 0.7896, 0.4952, 0.344], ["O", 0.1346, 0.0478, 0.303], ["O", 0.3101, 0.375, 0.2663], ["O", 0.6652, 0.4152, 0.7608], ["O", 0.5685, 0.9009, 0.5343], ["O", 0.7799, 0.6109, 0.5115], ["O", 0.4792, 0.0534, 0.6136], ["O", 0.9037, 0.685, 0.8918], ["O", 0.2482, 0.9754, 0.3919], ["O", 0.9471, 0.7092, 0.7977], ["Ga", 0.0332, 0.6549, 0.5733], ["Mg", 0.3855, 0.8662, 0.7847], ["O", 0.376, 0.7251, 0.6198], ["Mg", 0.9218, 0.0522, 0.6191], ["O", 0.5553, 0.8485, 0.7943], ["O", 0.0475, 0.5748, 0.4015], ["O", 0.0818, 0.0069, 0.7684], ["Mg", 0.6136, 0.9339, 0.7232], ["O", 0.0925, 0.7347, 0.4902], ["O", 0.7362, 0.1586, 0.3102], ["O", 0.7785, 0.1604, 0.8421], ["Mg", 0.4639, 0.0841, 0.7148], ["Ga", 0.9348, 0.2796, 0.3208], ["Mg", 0.1964, 0.1211, 0.7081], ["O", 0.4245, 0.8849, 0.7088], ["Ga", 0.3886, 0.546, 0.2886], ["O", 0.5859, 0.6483, 0.5588], ["O", 0.861, 0.9116, 0.8408], ["O", 0.7712, 0.2418, 0.2193], ["O", 0.5081, 0.5632, 0.3411], ["Mg", 0.4257, 0.4472, 0.3998], ["O", 0.0869, 0.3691, 0.5877], ["O", 0.6069, 0.8014, 0.6728], ["O", 0.4029, 0.2069, 0.6835], ["O", 0.9505, 0.4855, 0.5387], ["Mg", 0.7768, 0.3737, 0.2778], ["O", 0.9893, 0.8857, 0.5234], ["Ga", 0.423, 0.2853, 0.4981], ["Mg", 0.4265, 0.818, 0.282], ["Ga", 0.0639, 0.0719, 0.5104], ["Mg", 0.5139, 0.6549, 0.8052], ["O", 0.3124, 0.3741, 0.5265], ["Mg", 0.1137, 0.596, 0.327], ["O", 0.0899, 0.2287, 0.8662], ["O", 0.6094, 0.0672, 0.4174], ["O", 0.3496, 0.9447, 0.2882], ["Ga", 0.2402, 0.3554, 0.8313], ["Mg", 0.572, 0.797, 0.5981], ["Ga", 0.1258, 0.387, 0.7222], ["O", 0.2759, 0.2774, 0.3765], ["Mg", 0.8027, 0.7507, 0.5631], ["Mg", 0.5412, 0.2459, 0.6233], ["O", 0.25, 0.1162, 0.4994], ["O", 0.9582, 0.3528, 0.7035], ["O", 0.0466, 0.0774, 0.4399], ["Ga", 0.531, 0.0422, 0.5484], ["Ga", 0.096, 0.6385, 0.6942], ["Mg", 0.148, 0.7761, 0.4101], ["O", 0.9419, 0.7801, 0.4121], ["Ga", 0.7191, 0.0743, 0.2473], ["O", 0.91, 0.5698, 0.7035], ["O", 0.0865, 0.5092, 0.8778], ["O", 0.6258, 0.535, 0.6537], ["O", 0.0336, 0.2078, 0.3013], ["Mg", 0.2047, 0.9272, 0.5256], ["O", 0.6448, 0.61, 0.8344], ["O", 0.6715, 0.2046, 0.5244], ["Mg", 0.6987, 0.2692, 0.7973], ["O", 0.5169, 0.4392, 0.4595], ["O", 0.1706, 0.8334, 0.5914], ["Ga", 0.662, 0.7968, 0.2919], ["O", 0.8952, 0.288, 0.3878], ["O", 0.4702, 0.1893, 0.4488], ["Ga", 0.8207, 0.1771, 0.7042], ["O", 0.5486, 0.2423, 0.8443], ["Mg", 0.7488, 0.42, 0.5319], ["Ga", 0.9187, 0.9388, 0.7323], ["Ga", 0.9319, 0.7354, 0.4789], ["O", 0.1522, 0.8203, 0.6978], ["Mg", 0.9584, 0.3047, 0.5284], ["O", 0.2509, 0.6113, 0.5193], ["O", 0.9685, 0.4386, 0.2935], ["Mg", 0.0164, 0.626, 0.8508], ["Mg", 0.6127, 0.6231, 0.4839], ["Mg", 0.908, 0.6982, 0.3454], ["Mg", 0.1388, 0.8603, 0.7733], ["Ga", 0.8705, 0.4392, 0.3932], ["O", 0.301, 0.6375, 0.3173], ["Mg", 0.406, 0.3887, 0.6969], ["O", 0.7297, 0.8219, 0.4693], ["O", 0.8221, 0.033, 0.7428], ["O", 0.348, 0.0198, 0.7771], ["Mg", 0.6519, 0.5369, 0.3142], ["O", 0.7491, 0.3767, 0.619], ["Ga", 0.842, 0.5368, 0.7683], ["H", 0.5461, 0.8993, 0.2012], ["H", 0.8364, 0.2763, 0.192], ["H", 0.394, 0.0133, 0.2626], ["H", 0.575, 0.3876, 0.2318], ["H", 0.7297, 0.1532, 0.8731], ["H", 0.8372, 0.628, 0.9165], ["H", 0.1575, 0.5285, 0.9018], ["H", 0.2281, 0.0251, 0.8993]]}, "definitions": "The barrier for holes is the channel's valence edge less the insulator's, and that for electrons is the insulator's conduction edge less the channel's. By our own rule, the glass's valence edge passes over one filled level for every 20 anions, which in oxides usually puts it 0.2 to 0.7 eV under the highest, and with nitrogen can put it further. Its conduction edge passes over up to as many empty levels that are spread over fewer than ten atoms.", "run_times": ["r²SCAN and HSE06 on the channel in our DFT code, 2 runs (3 to 12 atoms): 24 to 45 s each on 16 vCPUs (AMD EPYC, Intel Xeon).", "melt, quench and vibrations of the glass with PET-MAD, 6 runs (132 atoms): 2,598 to 3,046 s each on 4 vCPUs (AMD EPYC).", "r²SCAN relaxation of the glass in our DFT code, 6 runs (132 atoms): 172 to 951 s each on 16 vCPUs (AMD EPYC, Intel Xeon).", "levels of the glass in our DFT code, once with HSE06 and twice with dielectric-dependent PBE0, 6 runs (132 atoms): 370 to 1,791 s each on 16 vCPUs (AMD EPYC, Intel Xeon).", "melt and quench of the film with PET-MAD, 16 runs (166 atoms): 1,949 to 3,165 s each on 4 vCPUs (AMD EPYC).", "relaxation of the sheet on the film with PET-MAD and D3, 16 runs (202 atoms): 520 to 749 s each on 4 vCPUs (AMD EPYC).", "r²SCAN+rVV10 relaxation of the stack in our DFT code, 16 runs (202 atoms): 81 to 193 s each on 16 vCPUs (AMD EPYC, Intel Xeon)."]}